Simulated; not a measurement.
{"series": "on amorphous InGaZnO₄ with 6.9 OH per nm²: first a precursor of Si binds at O–H and loses Cl as HCl; and in this step H₂O replaces the grafted group's Cl with OH, releasing HCl", "what_changes": "the rest of the precursor", "about": "These values are gathered from the members' own records, and the series may have further members that aren't given here. A pair of members is compared in the methods that have both. The methods disagree on it if two put it in opposite orders, each by more than any stated margin, and it's otherwise too close to tell if one is within that margin. Signs are counted likewise. A percentage is null where the mean size is within the margin. Agreement between methods doesn't show that they're right.", "quantities": [{"quantity": "the barrier from the lowest earlier minimum on the surface to the saddle, in eV", "methods_and_checks": ["Plane-wave PAW DFT on slabs in the DFT code, with no zero-point terms. A learned potential proposed the structures, r²SCAN+rVV10 converged them, and any other method is a single point on those. This sort of step missed our check against measurements. Against 4 measured apparent activation energies, of silanes with silica's OH and of water with Al–CH₃, with zero-point terms added, r²SCAN+rVV10 was off by 0.27 eV on average (31% of their mean size), and too low in 2. On the same structures the error was 0.26 eV (30%) in HSE06-D3(BJ), 0.28 eV (33%) in rev-vdW-DF2, 0.48 eV (56%) in RPBE. Of 5 differences over 0.3 eV between those cases, r²SCAN+rVV10 had the right sign in 3, and was off by 0.45 eV (55%) on average. One reference was measured in supercritical CO₂, and one is our slope through two measured rates. No barrier of a metal precursor, or on a nitride, was checked. As a rough test of energies, one molecule's ligand exchanges in r²SCAN+rVV10 released this share of a whole cycle's measured heat, which includes the film's condensation: 72% for Al₂O₃. RPBE has no dispersion term, so can put a state that dispersion binds, as it does a large adsorbed molecule, far too high. The methods' agreement is therefore also counted without it."], "members": [{"member": "SiCl₄", "note": "Its value was withheld."}, {"member": "SiHCl₃", "note": "Its own record lists a doubt. It lies at whichever site of one amorphous patch its own search chose, so a difference from another member can be that of their sites.", "r²SCAN+rVV10": 1.07, "HSE06-D3(BJ)": 1.23, "rev-vdW-DF2": 1.17, "RPBE": 1.4, "ωB97M-V": 1.06}, {"member": "SiH₂Cl₂", "note": "Only a part of the step has a saddle."}, {"member": "Si₂Cl₆", "note": "Its own record lists a doubt. Its barrier is out of a deeper well, in which a bond has already changed. It lies at whichever site of one amorphous patch its own search chose, so a difference from another member can be that of their sites.", "r²SCAN+rVV10": 0.95, "HSE06-D3(BJ)": 0.86, "rev-vdW-DF2": 0.86, "RPBE": 0.88, "ωB97M-V": 0.88}], "agreement": {"margin": 0.03, "all methods but RPBE": {"on_each_member's_sign": {"agree": 2, "disagree": 0}, "on_each_pair's_order": {"agree": 1, "disagree": 0}}, "all methods": {"on_each_member's_sign": {"agree": 2, "disagree": 0}, "on_each_pair's_order": {"agree": 1, "disagree": 0}}, "HSE06-D3(BJ) against r²SCAN+rVV10": {"on_each_member's_sign": {"agree": 2, "disagree": 0}, "on_each_pair's_order": {"agree": 1, "disagree": 0}, "mean_difference": 0.035, "mean_absolute_difference_as_percent_of_the_mean_size": 12.4, "mean_absolute_difference_in_changes_between_members_as_percent_of_their_mean_size": 208.3}, "rev-vdW-DF2 against r²SCAN+rVV10": {"on_each_member's_sign": {"agree": 2, "disagree": 0}, "on_each_pair's_order": {"agree": 1, "disagree": 0}, "mean_difference": 0.005, "mean_absolute_difference_as_percent_of_the_mean_size": 9.4, "mean_absolute_difference_in_changes_between_members_as_percent_of_their_mean_size": 158.3}, "ωB97M-V against r²SCAN+rVV10": {"on_each_member's_sign": {"agree": 2, "disagree": 0}, "on_each_pair's_order": {"agree": 1, "disagree": 0}, "mean_difference": -0.04, "mean_absolute_difference_as_percent_of_the_mean_size": 4.0, "mean_absolute_difference_in_changes_between_members_as_percent_of_their_mean_size": 50.0}, "RPBE against r²SCAN+rVV10": {"on_each_member's_sign": {"agree": 2, "disagree": 0}, "on_each_pair's_order": {"agree": 1, "disagree": 0}, "mean_difference": 0.13, "mean_absolute_difference_as_percent_of_the_mean_size": 19.8, "mean_absolute_difference_in_changes_between_members_as_percent_of_their_mean_size": 333.3}}}, {"quantity": "the largest rise on the whole way from the reactants to the products, any desorption included, in eV", "methods_and_checks": ["Plane-wave PAW DFT on slabs in the DFT code, with no zero-point terms. A learned potential proposed the structures, r²SCAN+rVV10 converged them, and any other method is a single point on those. This sort of step missed our check against measurements. Against 4 measured apparent activation energies, of silanes with silica's OH and of water with Al–CH₃, with zero-point terms added, r²SCAN+rVV10 was off by 0.27 eV on average (31% of their mean size), and too low in 2. On the same structures the error was 0.26 eV (30%) in HSE06-D3(BJ), 0.28 eV (33%) in rev-vdW-DF2, 0.48 eV (56%) in RPBE. Of 5 differences over 0.3 eV between those cases, r²SCAN+rVV10 had the right sign in 3, and was off by 0.45 eV (55%) on average. One reference was measured in supercritical CO₂, and one is our slope through two measured rates. No barrier of a metal precursor, or on a nitride, was checked. As a rough test of energies, one molecule's ligand exchanges in r²SCAN+rVV10 released this share of a whole cycle's measured heat, which includes the film's condensation: 72% for Al₂O₃. RPBE has no dispersion term, so can put a state that dispersion binds, as it does a large adsorbed molecule, far too high. The methods' agreement is therefore also counted without it."], "members": [{"member": "SiCl₄", "note": "Its value was withheld."}, {"member": "SiHCl₃", "note": "Its own record lists a doubt. It lies at whichever site of one amorphous patch its own search chose, so a difference from another member can be that of their sites.", "r²SCAN+rVV10": 1.07, "HSE06-D3(BJ)": 1.23, "rev-vdW-DF2": 1.17, "RPBE": 1.4, "ωB97M-V": 1.06}, {"member": "SiH₂Cl₂", "note": "Its own record lists a doubt. One of its bonds parts where no saddle was located, so its value may be too low. It lies at whichever site of one amorphous patch its own search chose, so a difference from another member can be that of their sites.", "r²SCAN+rVV10": 1.12, "HSE06-D3(BJ)": 1.2, "rev-vdW-DF2": 1.06, "RPBE": 1.28, "ωB97M-V": 1.21}, {"member": "Si₂Cl₆", "note": "Its own record lists a doubt. Its barrier is out of a deeper well, in which a bond has already changed. It lies at whichever site of one amorphous patch its own search chose, so a difference from another member can be that of their sites.", "r²SCAN+rVV10": 0.95, "HSE06-D3(BJ)": 0.86, "rev-vdW-DF2": 0.86, "RPBE": 0.88, "ωB97M-V": 0.88}], "agreement": {"margin": 0.03, "all methods but RPBE": {"on_each_member's_sign": {"agree": 3, "disagree": 0}, "on_each_pair's_order": {"agree": 2, "disagree": 1}}, "all methods": {"on_each_member's_sign": {"agree": 3, "disagree": 0}, "on_each_pair's_order": {"agree": 2, "disagree": 1}}, "HSE06-D3(BJ) against r²SCAN+rVV10": {"on_each_member's_sign": {"agree": 3, "disagree": 0}, "on_each_pair's_order": {"agree": 2, "disagree": 0, "too_close_to_tell": 1}, "mean_difference": 0.05, "mean_absolute_difference_as_percent_of_the_mean_size": 10.5, "mean_absolute_difference_in_changes_between_members_as_percent_of_their_mean_size": 147.1}, "rev-vdW-DF2 against r²SCAN+rVV10": {"on_each_member's_sign": {"agree": 3, "disagree": 0}, "on_each_pair's_order": {"agree": 2, "disagree": 1}, "mean_difference": -0.0167, "mean_absolute_difference_as_percent_of_the_mean_size": 8.0, "mean_absolute_difference_in_changes_between_members_as_percent_of_their_mean_size": 111.8}, "ωB97M-V against r²SCAN+rVV10": {"on_each_member's_sign": {"agree": 3, "disagree": 0}, "on_each_pair's_order": {"agree": 3, "disagree": 0}, "mean_difference": 0.00333, "mean_absolute_difference_as_percent_of_the_mean_size": 5.4, "mean_absolute_difference_in_changes_between_members_as_percent_of_their_mean_size": 94.1}, "RPBE against r²SCAN+rVV10": {"on_each_member's_sign": {"agree": 3, "disagree": 0}, "on_each_pair's_order": {"agree": 2, "disagree": 1}, "mean_difference": 0.14, "mean_absolute_difference_as_percent_of_the_mean_size": 17.8, "mean_absolute_difference_in_changes_between_members_as_percent_of_their_mean_size": 235.3}}}, {"quantity": "the saddle's energy from the gas, in eV", "methods_and_checks": ["Plane-wave PAW DFT on slabs in the DFT code, with no zero-point terms. A learned potential proposed the structures, r²SCAN+rVV10 converged them, and any other method is a single point on those. This sort of step missed our check against measurements. Against 4 measured apparent activation energies, of silanes with silica's OH and of water with Al–CH₃, with zero-point terms added, r²SCAN+rVV10 was off by 0.27 eV on average (31% of their mean size), and too low in 2. On the same structures the error was 0.26 eV (30%) in HSE06-D3(BJ), 0.28 eV (33%) in rev-vdW-DF2, 0.48 eV (56%) in RPBE. Of 5 differences over 0.3 eV between those cases, r²SCAN+rVV10 had the right sign in 3, and was off by 0.45 eV (55%) on average. One reference was measured in supercritical CO₂, and one is our slope through two measured rates. No barrier of a metal precursor, or on a nitride, was checked. As a rough test of energies, one molecule's ligand exchanges in r²SCAN+rVV10 released this share of a whole cycle's measured heat, which includes the film's condensation: 72% for Al₂O₃. RPBE has no dispersion term, so can put a state that dispersion binds, as it does a large adsorbed molecule, far too high. The methods' agreement is therefore also counted without it."], "members": [{"member": "SiCl₄", "note": "Its value was withheld."}, {"member": "SiHCl₃", "note": "Its own record lists a doubt. It lies at whichever site of one amorphous patch its own search chose, so a difference from another member can be that of their sites.", "r²SCAN+rVV10": 0.27, "HSE06-D3(BJ)": 0.45, "rev-vdW-DF2": 0.43, "RPBE": 1.11, "ωB97M-V": 0.35}, {"member": "SiH₂Cl₂", "note": "Only a part of the step has a saddle."}, {"member": "Si₂Cl₆", "note": "Its own record lists a doubt. Its barrier is out of a deeper well, in which a bond has already changed. It lies at whichever site of one amorphous patch its own search chose, so a difference from another member can be that of their sites.", "r²SCAN+rVV10": -0.07, "HSE06-D3(BJ)": -0.01, "rev-vdW-DF2": 0.03, "RPBE": 0.69, "ωB97M-V": 0.02}], "agreement": {"margin": 0.03, "all methods but RPBE": {"on_each_member's_sign": {"agree": 1, "disagree": 0, "too_close_to_tell": 1}, "on_each_pair's_order": {"agree": 1, "disagree": 0}}, "all methods": {"on_each_member's_sign": {"agree": 1, "disagree": 1}, "on_each_pair's_order": {"agree": 1, "disagree": 0}}, "HSE06-D3(BJ) against r²SCAN+rVV10": {"on_each_member's_sign": {"agree": 1, "disagree": 0, "too_close_to_tell": 1}, "on_each_pair's_order": {"agree": 1, "disagree": 0}, "mean_difference": 0.12, "mean_absolute_difference_as_percent_of_the_mean_size": 70.6, "mean_absolute_difference_in_changes_between_members_as_percent_of_their_mean_size": 35.3}, "rev-vdW-DF2 against r²SCAN+rVV10": {"on_each_member's_sign": {"agree": 1, "disagree": 0, "too_close_to_tell": 1}, "on_each_pair's_order": {"agree": 1, "disagree": 0}, "mean_difference": 0.13, "mean_absolute_difference_as_percent_of_the_mean_size": 76.5, "mean_absolute_difference_in_changes_between_members_as_percent_of_their_mean_size": 17.6}, "ωB97M-V against r²SCAN+rVV10": {"on_each_member's_sign": {"agree": 1, "disagree": 0, "too_close_to_tell": 1}, "on_each_pair's_order": {"agree": 1, "disagree": 0}, "mean_difference": 0.085, "mean_absolute_difference_as_percent_of_the_mean_size": 50.0, "mean_absolute_difference_in_changes_between_members_as_percent_of_their_mean_size": 2.9}, "RPBE against r²SCAN+rVV10": {"on_each_member's_sign": {"agree": 1, "disagree": 1}, "on_each_pair's_order": {"agree": 1, "disagree": 0}, "mean_difference": 0.8, "mean_absolute_difference_as_percent_of_the_mean_size": 470.6, "mean_absolute_difference_in_changes_between_members_as_percent_of_their_mean_size": 23.5}}}, {"quantity": "the adsorption energy, in eV", "methods_and_checks": ["Plane-wave PAW DFT on slabs in the DFT code, with no zero-point terms. A learned potential proposed the structures, r²SCAN+rVV10 converged them, and any other method is a single point on those. This sort of step missed our check against measurements. Against 4 measured apparent activation energies, of silanes with silica's OH and of water with Al–CH₃, with zero-point terms added, r²SCAN+rVV10 was off by 0.27 eV on average (31% of their mean size), and too low in 2. On the same structures the error was 0.26 eV (30%) in HSE06-D3(BJ), 0.28 eV (33%) in rev-vdW-DF2, 0.48 eV (56%) in RPBE. Of 5 differences over 0.3 eV between those cases, r²SCAN+rVV10 had the right sign in 3, and was off by 0.45 eV (55%) on average. One reference was measured in supercritical CO₂, and one is our slope through two measured rates. No barrier of a metal precursor, or on a nitride, was checked. As a rough test of energies, one molecule's ligand exchanges in r²SCAN+rVV10 released this share of a whole cycle's measured heat, which includes the film's condensation: 72% for Al₂O₃. RPBE has no dispersion term, so can put a state that dispersion binds, as it does a large adsorbed molecule, far too high. The methods' agreement is therefore also counted without it."], "members": [{"member": "SiCl₄", "note": "Its own record lists a doubt. It lies at whichever site of one amorphous patch its own search chose, so a difference from another member can be that of their sites.", "r²SCAN+rVV10": -0.81, "HSE06-D3(BJ)": -0.78, "rev-vdW-DF2": -0.76, "RPBE": -0.33, "ωB97M-V": -0.73}, {"member": "SiHCl₃", "note": "Its own record lists a doubt. It lies at whichever site of one amorphous patch its own search chose, so a difference from another member can be that of their sites.", "r²SCAN+rVV10": -0.8, "HSE06-D3(BJ)": -0.78, "rev-vdW-DF2": -0.74, "RPBE": -0.29, "ωB97M-V": -0.72}, {"member": "SiH₂Cl₂", "note": "Its own record lists a doubt. It lies at whichever site of one amorphous patch its own search chose, so a difference from another member can be that of their sites.", "r²SCAN+rVV10": -0.76, "HSE06-D3(BJ)": -0.73, "rev-vdW-DF2": -0.68, "RPBE": -0.24, "ωB97M-V": -0.71}, {"member": "Si₂Cl₆", "note": "Its own record lists a doubt. Its barrier is out of a deeper well, in which a bond has already changed. It lies at whichever site of one amorphous patch its own search chose, so a difference from another member can be that of their sites.", "r²SCAN+rVV10": -0.78, "HSE06-D3(BJ)": -0.64, "rev-vdW-DF2": -0.63, "RPBE": -0.09, "ωB97M-V": -0.71}], "agreement": {"margin": 0.03, "all methods but RPBE": {"on_each_member's_sign": {"agree": 4, "disagree": 0}, "on_each_pair's_order": {"agree": 0, "disagree": 0, "too_close_to_tell": 6}}, "all methods": {"on_each_member's_sign": {"agree": 4, "disagree": 0}, "on_each_pair's_order": {"agree": 0, "disagree": 0, "too_close_to_tell": 6}}, "HSE06-D3(BJ) against r²SCAN+rVV10": {"on_each_member's_sign": {"agree": 4, "disagree": 0}, "on_each_pair's_order": {"agree": 2, "disagree": 0, "too_close_to_tell": 4}, "mean_difference": 0.055, "mean_absolute_difference_as_percent_of_the_mean_size": 7.0, "mean_absolute_difference_in_changes_between_members_as_percent_of_their_mean_size": null}, "rev-vdW-DF2 against r²SCAN+rVV10": {"on_each_member's_sign": {"agree": 4, "disagree": 0}, "on_each_pair's_order": {"agree": 2, "disagree": 0, "too_close_to_tell": 4}, "mean_difference": 0.085, "mean_absolute_difference_as_percent_of_the_mean_size": 10.8, "mean_absolute_difference_in_changes_between_members_as_percent_of_their_mean_size": null}, "ωB97M-V against r²SCAN+rVV10": {"on_each_member's_sign": {"agree": 4, "disagree": 0}, "on_each_pair's_order": {"agree": 0, "disagree": 0, "too_close_to_tell": 6}, "mean_difference": 0.07, "mean_absolute_difference_as_percent_of_the_mean_size": 8.9, "mean_absolute_difference_in_changes_between_members_as_percent_of_their_mean_size": null}, "RPBE against r²SCAN+rVV10": {"on_each_member's_sign": {"agree": 4, "disagree": 0}, "on_each_pair's_order": {"agree": 2, "disagree": 0, "too_close_to_tell": 4}, "mean_difference": 0.55, "mean_absolute_difference_as_percent_of_the_mean_size": 69.8, "mean_absolute_difference_in_changes_between_members_as_percent_of_their_mean_size": null}}}, {"quantity": "the reaction energy, in eV", "methods_and_checks": ["Plane-wave PAW DFT on slabs in the DFT code, with no zero-point terms. A learned potential proposed the structures, r²SCAN+rVV10 converged them, and any other method is a single point on those. This sort of step missed our check against measurements. Against 4 measured apparent activation energies, of silanes with silica's OH and of water with Al–CH₃, with zero-point terms added, r²SCAN+rVV10 was off by 0.27 eV on average (31% of their mean size), and too low in 2. On the same structures the error was 0.26 eV (30%) in HSE06-D3(BJ), 0.28 eV (33%) in rev-vdW-DF2, 0.48 eV (56%) in RPBE. Of 5 differences over 0.3 eV between those cases, r²SCAN+rVV10 had the right sign in 3, and was off by 0.45 eV (55%) on average. One reference was measured in supercritical CO₂, and one is our slope through two measured rates. No barrier of a metal precursor, or on a nitride, was checked. As a rough test of energies, one molecule's ligand exchanges in r²SCAN+rVV10 released this share of a whole cycle's measured heat, which includes the film's condensation: 72% for Al₂O₃. RPBE has no dispersion term, so can put a state that dispersion binds, as it does a large adsorbed molecule, far too high. The methods' agreement is therefore also counted without it."], "members": [{"member": "SiCl₄", "note": "Its own record lists a doubt. In RPBE another of its products lies lower. It lies at whichever site of one amorphous patch its own search chose, so a difference from another member can be that of their sites.", "r²SCAN+rVV10": -0.5, "HSE06-D3(BJ)": -0.42, "rev-vdW-DF2": -0.44, "RPBE": -0.25, "ωB97M-V": -0.49}, {"member": "SiHCl₃", "note": "Its own record lists a doubt. It lies at whichever site of one amorphous patch its own search chose, so a difference from another member can be that of their sites.", "r²SCAN+rVV10": -0.38, "HSE06-D3(BJ)": -0.3, "rev-vdW-DF2": -0.36, "RPBE": -0.3, "ωB97M-V": -0.34}, {"member": "SiH₂Cl₂", "note": "Its own record lists a doubt. In RPBE another of its products lies lower. It lies at whichever site of one amorphous patch its own search chose, so a difference from another member can be that of their sites.", "r²SCAN+rVV10": -0.16, "HSE06-D3(BJ)": -0.09, "rev-vdW-DF2": -0.11, "RPBE": 0.08, "ωB97M-V": -0.11}, {"member": "Si₂Cl₆", "note": "Its own record lists a doubt. Its barrier is out of a deeper well, in which a bond has already changed. It lies at whichever site of one amorphous patch its own search chose, so a difference from another member can be that of their sites.", "r²SCAN+rVV10": -0.34, "HSE06-D3(BJ)": -0.3, "rev-vdW-DF2": -0.32, "RPBE": -0.31, "ωB97M-V": -0.31}], "agreement": {"margin": 0.03, "all methods but RPBE": {"on_each_member's_sign": {"agree": 4, "disagree": 0}, "on_each_pair's_order": {"agree": 5, "disagree": 0, "too_close_to_tell": 1}}, "all methods": {"on_each_member's_sign": {"agree": 3, "disagree": 1}, "on_each_pair's_order": {"agree": 3, "disagree": 2, "too_close_to_tell": 1}}, "HSE06-D3(BJ) against r²SCAN+rVV10": {"on_each_member's_sign": {"agree": 4, "disagree": 0}, "on_each_pair's_order": {"agree": 5, "disagree": 0, "too_close_to_tell": 1}, "mean_difference": 0.0675, "mean_absolute_difference_as_percent_of_the_mean_size": 19.6, "mean_absolute_difference_in_changes_between_members_as_percent_of_their_mean_size": 12.3}, "rev-vdW-DF2 against r²SCAN+rVV10": {"on_each_member's_sign": {"agree": 4, "disagree": 0}, "on_each_pair's_order": {"agree": 6, "disagree": 0}, "mean_difference": 0.0375, "mean_absolute_difference_as_percent_of_the_mean_size": 10.9, "mean_absolute_difference_in_changes_between_members_as_percent_of_their_mean_size": 14.2}, "ωB97M-V against r²SCAN+rVV10": {"on_each_member's_sign": {"agree": 4, "disagree": 0}, "on_each_pair's_order": {"agree": 5, "disagree": 0, "too_close_to_tell": 1}, "mean_difference": 0.0325, "mean_absolute_difference_as_percent_of_the_mean_size": 9.4, "mean_absolute_difference_in_changes_between_members_as_percent_of_their_mean_size": 12.3}, "RPBE against r²SCAN+rVV10": {"on_each_member's_sign": {"agree": 3, "disagree": 1}, "on_each_pair's_order": {"agree": 3, "disagree": 2, "too_close_to_tell": 1}, "mean_difference": 0.15, "mean_absolute_difference_as_percent_of_the_mean_size": 43.5, "mean_absolute_difference_in_changes_between_members_as_percent_of_their_mean_size": 77.4}}}]}